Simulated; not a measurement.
{"formula": "Sr3WN3", "space_group": "Cmcm", "property": "relaxed structure and formation energy", "method": {"name": "r²SCAN", "program": "dft", "known_error": "On compounds other than oxides and halides in our tests, it missed measured formation enthalpies by 0.06 eV per atom and volumes by 1.6% on average. Its competing phases and elements may have used any of our builds. Put on one zero, their energies agreed within 0.13 meV per atom in nine of ten, but about one magnetic run in fifty ended in another state."}, "notes": ["A learned potential took the relaxation's first steps, and DFT finished it. No distortion of lower symmetry was looked for, except any that an order of spins or orbitals brings, so the crystal may be unstable against one.", "The values with spin–orbit coupling rest on a further run, with no atom moved and the spins started along c. All the others leave it out.", "The hull is built from a list of measured and predicted phases of these elements, in the same method. Most of those were relaxed by a learned potential and then loosely by DFT, which in a few left the potential's cell as it was.", "In our tests the cohesive energies of 22 transition metals missed by 0.4 eV per atom on average, and a compound carries its elements' errors in proportion.", "The states at the Fermi level are averaged over about 0.1 eV.", "A label such as Sr1 counts that element's sites, in the structure's order.", "The formation energy is relative to fcc Sr (ferromagnetic in r²SCAN, unlike the real metal; the moments lower that metal by about 8 meV per Sr atom), bcc W and N₂ molecules."], "caution": "Some of these results are doubtful; see the notes after them.", "structure": {"cell": {"a": 8.97, "b": 11.03, "c": 5.535}, "sites": [["Sr", "4c", 0, 0.1101, 0.25], ["Sr", "8g", 0.2079, 0.3867, 0.25], ["W", "4c", 0, 0.6983, 0.25], ["N", "4c", 0, 0.8694, 0.25], ["N", "8g", 0.1886, 0.6239, 0.25]], "relaxed_in": "r²SCAN", "before_relaxation": {"source": "a guess, made by putting other elements into a known structure and scaling its cell", "space_group": "Cmcm", "cell": {"a": 9.11, "b": 11.019, "c": 5.391}, "sites": [["Sr", "4c", 0, 0.1079, 0.25], ["Sr", "8g", 0.2157, 0.3826, 0.25], ["W", "4c", 0, 0.6945, 0.25], ["N", "4c", 0, 0.8757, 0.25], ["N", "8g", 0.1918, 0.6286, 0.25]]}}, "values": {"formation_energy_eV_per_atom": -0.944, "energy_above_hull_meV_per_atom": 70, "cohesive_energy_eV_per_atom": 4.9, "band_gap_eV": 0.0, "states_at_fermi_level_per_eV_per_atom": 0.34, "unenhanced_sommerfeld_coefficient_mJ_per_K2_per_mol_of_atoms": 0.8, "density_g_per_cm3": 5.93, "volume_Å3_per_atom": 19.56, "magnetic_order": "ferromagnetic", "kind_of_order_is_decided_in_this_method": false, "net_moment_μB_per_formula_unit": 0.63, "formation_energy_with_spin_orbit_eV_per_atom": -0.938, "band_gap_with_spin_orbit_eV": 0.0, "states_at_fermi_level_with_spin_orbit_per_eV_per_atom": 0.35, "dimensions_of_bonding": 3, "is_polar": false, "nearest_neighbours_Å": {"W–N": 1.88, "Sr–N": 2.62}, "neighbours": {"Sr1": "5 N (1 at 2.66, 2 at 2.78 and 2 at 2.80 Å) [SrN₅ square pyramid]", "Sr2": "5 N at 2.62 to 3.04 Å", "W": "3 N (2 at 1.88 and 1 at 1.89 Å) [WN₃ trigonal plane]", "N1": "1 W at 1.89 Å and 5 Sr (2 at 2.63, 1 at 2.66 and 2 at 2.78 Å)", "N2": "1 W at 1.88 Å and 5 Sr at 2.62 to 3.04 Å"}, "shortest_distances_of_other_pairs_Å": {"Sr–W": 3.34, "Sr–Sr": 3.58}, "lowest_mixture_of_other_formulas": [{"formula": "Sr3WN4", "space_group": "C2/c", "share_of_atoms": 0.857, "formation_energy_eV_per_atom": -1.183, "structure_is_by_analogy": true}, {"formula": "Sr", "share_of_atoms": 0.107}, {"formula": "W", "share_of_atoms": 0.036}], "energy_above_that_mixture_meV_per_atom": 70}, "notes_on_the_results": {"notes": ["Through its 5 N, Sr1 shares edges with 8 Sr, and corners with 4 Sr (Sr–N–Sr 75 to 171°) and 5 W. Through its 5 N, Sr2 shares edges with 7 Sr and 1 W, and corners with 6 Sr (Sr–N–Sr 75 to 172°) and 3 W. Through its 3 N, W shares edges with 2 Sr, and corners with 11 Sr.", "Another structure of this formula, one from the Materials Project in space group P6_3/m, lies 31 meV per atom below the crystal. That structure has a formation energy of −0.975 eV per atom and 20.8 Å³ per atom, and is listed with 14 atoms in its primitive cell. On its own mesh of k-points, that structure's gap is 0.1 eV in r²SCAN (a full calculation, which looks between those k-points, may find it up to 1 eV narrower, or closed).", "The magnetic order is undecided, since a rougher run with opposed spins, which are slight within the atomic spheres, ended near or below parallel spins and wasn't followed up. DFT often gives a metal weak moments that the real one lacks, so this one's may not be real."]}, "run_times": {"relaxation_and_ground_state": ["The learned potential PET-MAD, first guess at the structure, which DFT may not use (14 atoms): 11 s on 4 vCPUs (AMD EPYC).", "r²SCAN single point, 8 runs (14 atoms): from 10 s (120 k-points, light settings) to 38 s (120 k-points, spin-polarised, light settings) on 4 vCPUs, summing to 3.1 min.", "r²SCAN single point, 5 runs: from 5 s (14 atoms, 128 k-points, spin-polarised, light settings) to 47 s (28 atoms, 64 k-points, spin-polarised, light settings) on 16 vCPUs, summing to 98 s.", "r²SCAN relaxation, 2 runs (14 atoms, 6 steps): 10 s (180 k-points) and 29 s (144 k-points, spin-polarised) on 16 vCPUs.", "r²SCAN single point with band energies (14 atoms, 336 k-points, bands at 137 k-points, spin-polarised): 65 s on 16 vCPUs (Intel Xeon).", "r²SCAN single point with density of states (14 atoms, 64 k-points, 512-point k-mesh for the density of states, spin-polarised): 16 s on 16 vCPUs (Intel Xeon).", "r²SCAN+SOC single point with density of states (14 atoms, 64 k-points, 512-point k-mesh for the density of states): 37 s on 16 vCPUs (AMD EPYC).", "Together these used 81 vCPU-minutes."]}}